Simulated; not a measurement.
{"formula": "Na3Sr(CO3)(PO4)", "space_group": "P2_1", "property": "electronic permittivity and Born charges", "method": {"name": "HSE06 perturbation theory, with the ions held, on the structure from r²SCAN", "program": "dft", "known_error": "In our tests of HSE06 on 19 crystals without moments, the electronic permittivity was typically 2% from the measured one, and at worst 35% too low."}, "notes": ["The indices and the reflectance, at normal incidence, hold well below the gap and above the vibrations, and the polarisability is by Clausius and Mossotti's relation. A single permittivity is a mean over directions, and the single index and the reflectance follow from the mean electronic permittivity. The principal indices are listed lowest first, and the birefringence is their spread.", "Tensors have x along a and y in the plane of a and b, and a Born tensor is that of the atom at its site's listed position, with a row for each direction of the field. An element's sites are numbered in the structure's order.", "The structure's stability wasn't tested in HSE06.", "The remaining notes are on the crystal's structure and ground state.", "The gap in r²SCAN is typically 20 to 30% too narrow, by our tests."], "caution": "The crystal's structure or ground state is in some doubt; see the notes after the results.", "structure": {"cell": {"a": 5.28, "b": 6.864, "c": 9.096, "beta": 91.31}, "sites": [["Na", "2a", 0.0142, 0, 0.337], ["Na", "2a", 0.0223, 0.3264, 0.0261], ["Na", "2a", 0.4892, 0.2724, 0.4688], ["Sr", "2a", 0.4704, 0.5969, 0.1803], ["C", "2a", 0.0227, 0.071, 0.6527], ["P", "2a", 0.4909, 0.5555, 0.8256], ["O", "2a", 0.0259, 0.1135, 0.7923], ["O", "2a", 0.187, 0.5735, 0.421], ["O", "2a", 0.2313, 0.0297, 0.5892], ["O", "2a", 0.357, 0.9438, 0.0544], ["O", "2a", 0.2223, 0.5892, 0.8832], ["O", "2a", 0.4734, 0.4264, 0.6871], ["O", "2a", 0.3677, 0.2452, 0.2134]], "relaxed_in": "r²SCAN", "starting_structure": "a calculated one from the Materials Project"}, "values": {"electronic_permittivity": 2.37, "refractive_index": 1.54, "principal_refractive_indices": [1.516, 1.545, 1.553], "birefringence": 0.038, "reflectance_below_the_gap": 0.045, "electronic_polarisability_Å3_per_formula_unit": 12.3, "electronic_permittivity_tensor": [[2.41, 0, 0], [0, 2.3, 0], [0, 0, 2.39]], "born_charges_e": [{"site": "Na1", "mean": 1.11, "tensor": [[1.16, 0.03, 0.01], [0.02, 1.01, 0.04], [0, 0.01, 1.16]]}, {"site": "Na2", "mean": 1.13, "tensor": [[1.21, 0.06, 0], [-0.03, 1.08, -0.02], [0.02, 0.04, 1.09]]}, {"site": "Na3", "mean": 1.16, "tensor": [[1.1, 0.02, -0.01], [0, 1.11, 0.06], [0.01, -0.07, 1.28]]}, {"site": "Sr", "mean": 2.39, "tensor": [[2.31, -0.05, -0.02], [0.01, 2.61, 0.11], [-0.03, 0.11, 2.24]]}, {"site": "C", "mean": 2.01, "tensor": [[3.02, -0.38, 0.08], [-0.32, 0.42, 0.49], [0.09, 0.5, 2.58]]}, {"site": "P", "mean": 2.99, "tensor": [[2.79, 0.07, -0.1], [0.14, 3.24, -0.01], [-0.07, 0.04, 2.95]]}, {"site": "O1", "mean": -1.48, "tensor": [[-1.49, 0.02, 0.01], [0.01, -0.84, -0.28], [0.02, -0.28, -2.11]]}, {"site": "O2", "mean": -1.44, "tensor": [[-2.08, -0.04, -0.49], [-0.06, -0.76, 0.03], [-0.45, 0.07, -1.49]]}, {"site": "O3", "mean": -1.45, "tensor": [[-2.13, 0.27, 0.42], [0.24, -0.83, -0.2], [0.35, -0.22, -1.4]]}, {"site": "O4", "mean": -1.62, "tensor": [[-1.37, -0.23, -0.25], [-0.24, -1.65, -0.2], [-0.27, -0.15, -1.83]]}, {"site": "O5", "mean": -1.54, "tensor": [[-2.0, 0.11, 0.25], [0.13, -1.22, -0.08], [0.26, -0.1, -1.39]]}, {"site": "O6", "mean": -1.61, "tensor": [[-1.17, -0.01, -0.03], [-0.03, -1.79, -0.37], [-0.05, -0.37, -1.87]]}, {"site": "O7", "mean": -1.65, "tensor": [[-1.35, 0.38, 0.12], [0.4, -2.38, -0.18], [0.13, -0.17, -1.21]]}]}, "measured": ["Measured: refractive index 1.565 (crawfordite, at 589 nm, greatest principal value, natural sample, about 0.81 Sr per formula).", "Measured: refractive index 1.564 (crawfordite, at 589 nm, middle principal value).", "Measured: refractive index 1.565 (crawfordite, at 589 nm, greatest principal value)."], "ground_state": {"method": "r²SCAN", "program": "dft", "energy_above_hull_meV_per_atom": 10, "magnetic_order": "none"}, "notes_on_the_results": {"notes": ["The remaining notes are on the crystal's structure and ground state.", "The crystal's relaxation moved far from the starting structure.", "Learned potentials relaxed some other structures of this formula and put them higher, and DFT didn't calculate them, so one may still be lower."]}, "run_times": {"this_property": ["HSE06 single point (26 atoms, 12 k-points): 12 s on 16 vCPUs (AMD EPYC).", "HSE06 DFPT permittivity and Born charges with their ground state (26 atoms, 12 k-points, further k-points of its own for the field's response): 1.7 min on 16 vCPUs (AMD EPYC).", "Together these used 30 vCPU-minutes."]}}